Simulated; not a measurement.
{"formula": "Sr2Pt3AuBi4", "space_group": "P-4m2", "property": "relaxed structure and formation energy", "method": {"name": "r²SCAN+rVV10", "program": "dft"}, "notes": ["A learned potential took the relaxation's first steps, and DFT finished it. No distortion of lower symmetry was looked for, except any that an order of spins or orbitals brings, so the crystal may be unstable against one.", "The values with spin–orbit coupling rest on a further run, with no atom moved. All the others leave it out. In our tests on four compounds of Pb, formation energies lay 0.12 eV per atom below measured enthalpies on average without the coupling, and 0.03 below with it.", "The hull is built from a list of measured and predicted phases of these elements, in the same method. Most of those were relaxed by a learned potential and then loosely by DFT, which in a few left the potential's cell as it was.", "In our tests the cohesive energies of 22 transition metals missed by 0.4 eV per atom on average, and a compound carries its elements' errors in proportion.", "Without spin–orbit coupling, which lowers free atoms of Tl, Pb, Bi and Po, the cohesive energy is too high.", "The states at the Fermi level are averaged over about 0.1 eV.", "A label such as Pt1 counts that element's sites, in the structure's order.", "The formation energy is relative to fcc Sr (ferromagnetic in r²SCAN+rVV10, unlike the real metal; the moments lower that metal by about 8 meV per Sr atom), fcc Pt, fcc Au and rhombohedral Bi.", "Our list of phases has no other structure of this formula, so none was compared."], "structure": {"cell": {"a": 4.859, "c": 10.925}, "sites": [["Sr", "2g", 0, 0.5, 0.2351], ["Pt", "1a", 0, 0, 0], ["Pt", "2g", 0, 0.5, 0.6236], ["Au", "1b", 0.5, 0.5, 0], ["Bi", "1c", 0.5, 0.5, 0.5], ["Bi", "1d", 0, 0, 0.5], ["Bi", "2g", 0, 0.5, 0.8687]], "relaxed_in": "r²SCAN+rVV10", "before_relaxation": {"source": "a calculated one from the Alexandria database", "space_group": "P-4m2", "cell": {"a": 4.958, "c": 11.005}, "sites": [["Sr", "2g", 0, 0.5, 0.2321], ["Pt", "1a", 0, 0, 0], ["Pt", "2g", 0, 0.5, 0.6235], ["Au", "1b", 0.5, 0.5, 0], ["Bi", "1c", 0.5, 0.5, 0.5], ["Bi", "1d", 0, 0, 0.5], ["Bi", "2g", 0, 0.5, 0.8699]]}}, "values": {"formation_energy_eV_per_atom": -0.567, "energy_above_hull_meV_per_atom": 64, "cohesive_energy_eV_per_atom": 4.19, "band_gap_eV": 0.0, "states_at_fermi_level_per_eV_per_atom": 0.37, "unenhanced_sommerfeld_coefficient_mJ_per_K2_per_mol_of_atoms": 0.87, "density_g_per_cm3": 11.54, "volume_Å3_per_atom": 25.8, "magnetic_order": "none", "formation_energy_with_spin_orbit_eV_per_atom": -0.484, "band_gap_with_spin_orbit_eV": 0.0, "states_at_fermi_level_with_spin_orbit_per_eV_per_atom": 0.38, "dimensions_of_bonding": 3, "is_polar": false, "nearest_neighbours_Å": {"Pt–Bi": 2.68, "Au–Bi": 2.82, "Sr–Pt": 3.54}, "neighbours": {"Sr": "6 Pt (2 at 3.54 and 4 at 3.77 Å), 2 Au at 3.54 Å and 8 Bi (4 at 3.62 and 4 at 3.78 Å) [1 more Bi at 4.00 Å]", "Pt1": "4 Bi at 2.82 Å, 4 Au at 3.44 Å and 4 Sr at 3.54 Å", "Pt2": "5 Bi (1 at 2.68 and 4 at 2.78 Å) and 4 Sr at 3.77 Å", "Au": "4 Bi at 2.82 Å, 4 Pt at 3.44 Å and 4 Sr at 3.54 Å", "Bi1 and Bi2": "4 Pt at 2.78 Å, 4 Bi at 3.44 Å and 4 Sr at 3.78 Å", "Bi3": "3 Pt (1 at 2.68 and 2 at 2.82 Å), 2 Au at 2.82 Å and 4 Sr at 3.62 Å [1 more Sr at 4.00 Å]"}, "lowest_mixture_of_other_formulas": [{"formula": "PtBi2", "space_group": "Pbca", "share_of_atoms": 0.4, "formation_energy_eV_per_atom": -0.274, "structure_is_from": "the Materials Project"}, {"formula": "SrAuBi", "space_group": "P6_3/mmc", "share_of_atoms": 0.3, "formation_energy_eV_per_atom": -0.83}, {"formula": "SrPt2", "space_group": "Fd-3m", "share_of_atoms": 0.2, "formation_energy_eV_per_atom": -0.928, "structure_is_from": "the Materials Project"}, {"formula": "SrPtBi", "space_group": "Pnma", "share_of_atoms": 0.1, "formation_energy_eV_per_atom": -0.868, "structure_is_from": "Alexandria"}], "energy_above_that_mixture_meV_per_atom": 64}, "notes_on_the_results": {"notes": ["No lower state came from starting with parallel spins."], "on_the_method": {"known_error": "On compounds with a large volume per atom in our tests, it missed measured formation enthalpies by 0.06 eV per atom and volumes by 1.7% on average. Its competing phases and elements may have used any of our builds. Put on one zero, their energies agreed within 0.13 meV per atom in nine of ten, but about one magnetic run in fifty ended in another state."}}, "run_times": {"relaxation_and_ground_state": ["The learned potential PET-MAD, first guess at the structure, which DFT may not use (10 atoms): 11 s on 4 vCPUs (Intel Xeon).", "r²SCAN+rVV10 single point, 5 runs (10 atoms): from 11 s (128 k-points, light settings) to 21 s (384 k-points) on 4 vCPUs (AMD EPYC), summing to 83 s.", "r²SCAN+rVV10 relaxation (10 atoms, 144 k-points, 4 steps): 10 s on 16 vCPUs (AMD EPYC).", "r²SCAN+rVV10 single point with band energies (10 atoms, 192 k-points, bands at 104 k-points): 23 s on 16 vCPUs (AMD EPYC).", "r²SCAN+rVV10 single point with density of states (10 atoms, 72 k-points, 576-point k-mesh for the density of states): 14 s on 16 vCPUs (AMD EPYC).", "r²SCAN+rVV10+SOC single point with density of states (10 atoms, 72 k-points, 576-point k-mesh for the density of states): 31 s on 16 vCPUs (AMD EPYC).", "Together these used 27 vCPU-minutes."]}}